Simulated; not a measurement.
{"formula": "Sc2IrPdAl4", "space_group": "Amm2", "property": "plasma frequency and Fermi velocity", "method": {"name": "r²SCAN", "program": "The DFT code and BoltzTraP2 26.3.1", "known_error": "In our tests on 28 metals, its plasma frequencies missed the measured ones by 13% in the median and were mostly too high, most of all in the magnets Fe and FeSn, at 1.7 and 2.6 times the measured."}, "notes": ["BoltzTraP2 interpolated the bands from 642 irreducible k-points. The sums over the Fermi surface are at 300 K, without spin–orbit coupling. The plasma frequency is Drude's, unscreened. All electrons are taken to have one mean free path λ, which isn't calculated. Correlations that make electrons heavier are left out."], "values": {"plasma_frequency_eV": 4.01, "rms_fermi_velocity_1e5_m_per_s": 4.39, "resistivity_times_mean_free_path_1e-16_ohm_m2": 14.5, "lowest_plasma_frequency_eV": 3.36, "highest_plasma_frequency_eV": 4.62, "resistivity_times_mean_free_path_along_best_axis_1e-16_ohm_m2": 11.8, "resistivity_times_mean_free_path_along_worst_axis_1e-16_ohm_m2": 17.9}, "structure": {"cell": {"a": 6.87, "b": 4.154, "c": 9.654}, "sites": [["Sc", "2a", 0, 0, 0], ["Sc", "2b", 0.5, 0, 0.1432], ["Ir", "2a", 0, 0, 0.2813], ["Pd", "2b", 0.5, 0, 0.862], ["Al", "4c", 0.1965, 0, 0.7146], ["Al", "4c", 0.3004, 0, 0.4295]], "relaxed_in": "r²SCAN", "starting_structure": "a calculated one from the Open Quantum Materials Database"}, "ground_state": {"method": "r²SCAN", "program": "dft", "energy_above_hull_meV_per_atom": 40, "magnetic_order": "none"}, "notes_on_the_results": {"notes": ["The plasma frequency is 4.62 eV along b, 3.97 along c and 3.36 along a, with a root mean square of 4.01. On their own k-mesh, these sums have 0.55 states per eV and atom at the Fermi level.", "The resistivity times λ is 11.8 × 10⁻¹⁶ Ω m² along b, 15.1 along c and 17.9 along a, with a harmonic mean of 14.5."]}, "run_times": {"this_property": ["r²SCAN single point with band energies (8 atoms, 320 k-points, bands at 108 k-points): 25 s on 4 vCPUs (AMD EPYC).", "r²SCAN single point with band energies, 4 runs (8 atoms, 320 k-points): from 10 s (bands at 264 k-points) to 18 s (bands at 320 k-points) on 16 vCPUs (AMD EPYC), summing to 54 s.", "BoltzTraP2, band interpolation and Boltzmann transport, 3 runs (8 atoms, 5 bands): from 5 s (108 irreducible k-points) to 7 s (642 irreducible k-points) on 4 vCPUs (AMD EPYC), summing to 18 s.", "Together these used 17 vCPU-minutes."]}}